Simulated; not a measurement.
{"formula": "HfPt9Al2", "space_group": "P4/mmm", "property": "optical response and colour of a metal", "method": {"name": "r²SCAN", "program": "dft", "known_error": "In our tests on 21 metals, its reflectance near 633 nm missed the measured one by 4 percentage points in the median, but by 19 to 28 in copper, TiN and AuAl₂, and in an earlier test by 38 in VN."}, "notes": ["The spectrum is that of independent particles, without local fields or spin–orbit coupling. The free electrons' damping isn't calculated, but taken as 0.1 eV. The transitions between bands are smeared by 0.1 eV, and their lifetimes, which would smooth peaks and dips, are left out.", "A reflectance is a flat surface's at normal incidence, and the colour is that of its mirror reflection in daylight. They and ε are means over polarisations. The film is free-standing and has that mean ε, and the sunlight is AM1.5G. The sphere is far smaller than the wavelength, and a value for a range is a mean over photon energy.", "The lowest plasmon is taken as the first energy at which ε₁ rises through zero with an ε₂ under 2, or under 5 if that zero is sharp. The strongest peak of energy loss can lie far higher. Over 8 eV ε₁ often grazes zero, so the plasmon can be many eV wide, and another zero could have counted. Its energy hasn't been tested against measurement."], "values": {"unscreened_plasma_energy_of_free_electrons_eV": 3.54, "least_unscreened_plasma_energy_over_polarisations_eV": 3.31, "polarisation_of_plasmon_and_onset": "none, as they are those of the mean ε", "lowest_plasmon_eV": 21.42, "interband_onset_eV": null, "reflectance_percent": {"450 nm": 63, "550 nm": 62, "633 nm": 57, "650 nm": 56}, "permittivity_at_633_nm": {"ε1": 19, "ε2": 33}, "interband_ε2": {"0.5 eV": 24, "0.75 eV": 31, "1 eV": 26, "1.25 eV": 24, "1.5 eV": 23, "2 eV": 34, "3 eV": 20, "5 eV": 9.2}, "colour_CIELAB": {"L*": 82, "a*": -1, "b*": -2, "C*": 2}, "sunlight_absorbed_by_an_opaque_piece_percent": 43, "daylight_through_a_10_nm_film_percent": 11, "width_of_hyperbolic_range_eV": 0.0, "absorption_of_a_small_sphere_in_water_um2_per_um3": {"400 to 700 nm": 8.5, "700 to 1350 nm": 3.5}, "mean_interband_ε2_from_800_to_2500_nm": 26}, "structure": {"cell": {"a": 3.938, "c": 11.747}, "sites": [["Hf", "1a", 0, 0, 0], ["Pt", "1c", 0.5, 0.5, 0], ["Pt", "2e", 0, 0.5, 0.5], ["Pt", "2h", 0.5, 0.5, 0.3362], ["Pt", "4i", 0, 0.5, 0.1718], ["Al", "2g", 0, 0, 0.3397]], "relaxed_in": "r²SCAN", "starting_structure": "a calculated one from the Alexandria database"}, "ground_state": {"method": "r²SCAN", "program": "dft", "energy_above_hull_meV_per_atom": 3, "magnetic_order": "none"}, "notes_on_the_results": {"notes": ["The free electrons' plasma energy is 3.54 eV (3.6 across c and 3.3 along c). The mean ε₁ first rises through zero at 0.56 eV, but with an ε₂ of 33 that is too damped to count as a plasmon. The lowest zero that is sharp, or has little loss, is the plasmon at 21.42 eV.", "Up to 8 eV, the mean ε₂ of the transitions between bands has local peaks of 31 at 0.8 eV and 40 at 2.2 eV. It is already over 1 at 0.3 eV, the lowest energy that is looked at, so no onset is given. A clear window, in which it stays under 1 just above the plasmon, is looked for only where the plasmon lies under 5 eV.", "The absorption of a small sphere of it in water has no strong, clear peak between 0.5 and 5 eV, but rises to 59 μm² per μm³ by 5 eV. The sphere's plasmon needs ε₁ near −3.5 and a small ε₂.", "From 6.92 eV to 7.58 eV, ε₁ is negative for one polarisation and positive for another, and that is the widest of several such stretches. But to count as hyperbolic it has to be larger in size than ε₂ in both, and no such range is 0.05 eV wide. Within that stretch it comes nearest at 7.12 eV, where ε is 0.23 + 6.0i across c and −0.47 + 6.4i along c."]}, "run_times": {"this_property": ["r²SCAN single point with independent-particle optics (12 atoms, 324 k-points, 162-point k-mesh for the optics, 204 bands, k·p interpolation between the k-points): 1.9 min on 4 vCPUs (AMD EPYC)."]}}